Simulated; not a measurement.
{"material": "amorphous Ta₀.₆Si₀.₄O₂.₃ on 4H-SiC", "family": "amorphous insulators on GaN and silicon carbide", "design": {"channel": "4H-SiC", "host": "Ta", "guest": "Si", "share": 0.4, "nitrogen": 0}, "what": "one cell of amorphous Ta₀.₆Si₀.₄O₂.₃", "formula": "Ta18O69Si12", "method": "Quenched from the melt with the learned potential PET-MAD, which also gave the vibrations, and relaxed with its cell in r²SCAN (our DFT code). The gap with vibrations is from one snapshot, so its difference from the gap at rest is noisy. A gap is at Γ. It passes over one filled level for every 20 anions, and up to as many empty ones that are spread over fewer than ten atoms. The optical permittivity is from r²SCAN in VASP.", "check_against_measurements": {"summary": "Barriers for holes were compared with 18 photoemission values from three groups, mostly of simple oxides on GaN. A change of insulator within one group's values was 0.63 eV off, against 1.03 eV for predicting no change, but among the metal oxides alone it was hardly better than predicting no change. Barriers for electrons failed the same check (1.6 eV off, no better than no change), and oxynitrides, the interface's own dipole and the other properties are unchecked.", "properties": {"barrier for holes": {"bar": "missed, with an error in a change of 0.63 eV, where 0.5 was allowed and predicting no change gives 1.03", "least_change_taken_as_resolved": "0.65 eV"}}, "failed": {"barrier for electrons": "an error in a change of 1.63 eV, against a bar of 0.50 and 1.60 for predicting no change"}}, "known_limit": "Against 12 measured cases on GaN and SiC, ten of this method's conduction edges were within about 0.8 eV, as often high as low. MgO's was about 3 eV too low, and that of an oxide of Al and Ti 1.5 eV too high. So a change in the barrier for electrons between insulators was no better than predicting none.", "caveats": ["By our own rule, a cell is partly crystallised if its cations' strongest Bragg peak is over half a perfect crystal's. Glassy ones have 0.15 to 0.4 of it, and some lie between.", "The hybrid's gaps of these glasses can miss those of real films by about 2 eV either way. Silica's is 9.9 eV against a measured 8.9 (Afanas'ev and Stesmans, 2000), and MgO's barriers on GaN are 2.3 eV for holes and 0.1 for electrons, against a measured 1.2 and 2.8 (Supardan and colleagues, 2019)."], "quench_ps": 13.8, "partly_crystallised": false, "density_g_cm3": 4.964, "optical_permittivity_zz": 3.096, "gap_ev": {"r2scan": 4.157, "hse06": 5.195, "dielectric_dependent_pbe0": 6.664, "dielectric_dependent_pbe0_with_vibrations": 6.324}, "cations": {"Si": {"anions_around": 4.0, "median_bond_angstrom": 1.62}, "Ta": {"anions_around": 5.389, "median_bond_angstrom": 1.93}}, "largest_force_left_ev_angstrom": 0.037, "structure_from_learned_potential": {"lattice_angstrom": [[11.606, 0.0, 0.0], [0.0, 11.606, 0.0], [0.0, 0.0, 11.606]], "sites_fractional": [["O", 0.3701, 0.8001, 0.5062], ["O", 0.2741, 0.6852, 0.6941], ["O", 0.4358, 0.7538, 0.9877], ["Si", 0.0363, 0.396, 0.9499], ["Si", 0.6678, 0.4224, 0.3262], ["O", 0.9354, 0.739, 0.4132], ["Ta", 0.5559, 0.0367, 0.6506], ["Si", 0.8964, 0.0065, 0.1938], ["O", 0.6053, 0.5078, 0.4144], ["O", 0.4555, 0.0695, 0.7677], ["Ta", 0.3406, 0.5757, 0.2422], ["O", 0.3886, 0.5768, 0.405], ["O", 0.1568, 0.3827, 0.8821], ["Si", 0.5137, 0.2658, 0.1698], ["O", 0.9547, 0.3387, 0.2343], ["O", 0.9637, 0.5105, 0.386], ["O", 0.7666, 0.0388, 0.2397], ["O", 0.7828, 0.6109, 0.5506], ["O", 0.1136, 0.3092, 0.6746], ["O", 0.1894, 0.8092, 0.0672], ["Ta", 0.2902, 0.0002, 0.7913], ["Ta", 0.1188, 0.7394, 0.7534], ["O", 0.0379, 0.5058, 0.0358], ["O", 0.7947, 0.2039, 0.8479], ["O", 0.7067, 0.0873, 0.6751], ["O", 0.4953, 0.1199, 0.5248], ["O", 0.2661, 0.2253, 0.3956], ["O", 0.5818, 0.323, 0.2787], ["Ta", 0.6238, 0.5066, 0.0759], ["O", 0.5292, 0.3566, 0.06], ["Ta", 0.7711, 0.3667, 0.8211], ["O", 0.4309, 0.9368, 0.184], ["Si", 0.5182, 0.6145, 0.4372], ["O", 0.9726, 0.1195, 0.1787], ["Si", 0.9394, 0.7759, 0.2806], ["Ta", 0.4244, 0.8603, 0.3556], ["Ta", 0.3313, 0.1266, 0.5106], ["O", 0.0134, 0.2802, 0.0257], ["O", 0.601, 0.3326, 0.807], ["Ta", 0.9444, 0.6106, 0.5169], ["O", 0.9294, 0.4021, 0.8577], ["O", 0.2325, 0.5943, 0.1229], ["Ta", 0.6116, 0.9984, 0.2036], ["Ta", 0.2483, 0.2954, 0.7723], ["Si", 0.2685, 0.2875, 0.2703], ["Ta", 0.9658, 0.3157, 0.6171], ["O", 0.535, 0.6366, 0.5812], ["O", 0.7574, 0.8226, 0.8961], ["O", 0.545, 0.7349, 0.3756], ["O", 0.6455, 0.6651, 0.0138], ["O", 0.4962, 0.5387, 0.9409], ["O", 0.6474, 0.8842, 0.102], ["O", 0.2761, 0.0216, 0.6209], ["O", 0.9619, 0.9155, 0.2766], ["O", 0.9711, 0.4797, 0.6124], ["O", 0.9617, 0.7823, 0.7863], ["Ta", 0.34, 0.8583, 0.0681], ["Si", 0.5313, 0.6757, 0.9248], ["O", 0.7254, 0.5418, 0.7709], ["O", 0.0578, 0.6866, 0.6062], ["Ta", 0.467, 0.3793, 0.8776], ["O", 0.8041, 0.3483, 0.6658], ["O", 0.1588, 0.2449, 0.1975], ["O", 0.5496, 0.8831, 0.6207], ["O", 0.3427, 0.7528, 0.2506], ["O", 0.7259, 0.4365, 0.9783], ["O", 0.567, 0.9521, 0.351], ["O", 0.3683, 0.2609, 0.9047], ["O", 0.3202, 0.2422, 0.6289], ["O", 0.7825, 0.3692, 0.3811], ["O", 0.382, 0.2437, 0.2009], ["O", 0.341, 0.9946, 0.3985], ["O", 0.5699, 0.1431, 0.1378], ["O", 0.8162, 0.7543, 0.2157], ["O", 0.708, 0.4959, 0.212], ["O", 0.1319, 0.6644, 0.8929], ["O", 0.4799, 0.5494, 0.1734], ["Si", 0.8259, 0.1104, 0.7476], ["Ta", 0.6843, 0.6535, 0.6718], ["O", 0.9773, 0.2941, 0.4572], ["O", 0.3248, 0.9729, 0.9597], ["O", 0.5464, 0.6993, 0.7877], ["O", 0.9263, 0.161, 0.6672], ["Ta", 0.0894, 0.6609, 0.0612], ["O", 0.2761, 0.4262, 0.2767], ["Ta", 0.4129, 0.7562, 0.655], ["Si", 0.8416, 0.8485, 0.7894], ["O", 0.3864, 0.8619, 0.7677], ["Si", 0.026, 0.2455, 0.1589], ["O", 0.9305, 0.7151, 0.0183], ["O", 0.2107, 0.1398, 0.815], ["O", 0.8746, 0.9405, 0.0713], ["O", 0.3666, 0.4257, 0.7637], ["Si", 0.921, 0.3799, 0.3608], ["O", 0.764, 0.7936, 0.6846], ["O", 0.0388, 0.7032, 0.2143], ["O", 0.8655, 0.9846, 0.7883], ["Ta", 0.7973, 0.7982, 0.0547], ["O", 0.1658, 0.8917, 0.78]]}, "structure_after_r2scan": {"lattice_angstrom": [[11.523, -0.064, -0.036], [-0.064, 11.661, -0.094], [-0.036, -0.094, 11.698]], "sites_fractional": [["O", 0.3722, 0.8011, 0.5073], ["O", 0.275, 0.6888, 0.6944], ["O", 0.4351, 0.7543, 0.9842], ["Si", 0.036, 0.3934, 0.9524], ["Si", 0.6653, 0.424, 0.3247], ["O", 0.9377, 0.7367, 0.4116], ["Ta", 0.557, 0.0399, 0.6498], ["Si", 0.8963, 0.0047, 0.1968], ["O", 0.6049, 0.512, 0.4111], ["O", 0.4615, 0.0712, 0.7702], ["Ta", 0.3402, 0.576, 0.2428], ["O", 0.388, 0.5787, 0.4056], ["O", 0.1561, 0.3757, 0.8853], ["Si", 0.5124, 0.2656, 0.1673], ["O", 0.9465, 0.3349, 0.2347], ["O", 0.9647, 0.5085, 0.3845], ["O", 0.7666, 0.0387, 0.2417], ["O", 0.782, 0.6127, 0.5491], ["O", 0.1126, 0.3147, 0.6739], ["O", 0.1902, 0.8087, 0.0652], ["Ta", 0.2955, 0.0006, 0.7888], ["Ta", 0.1187, 0.7388, 0.7563], ["O", 0.0381, 0.5057, 0.0354], ["O", 0.7974, 0.2056, 0.8475], ["O", 0.7093, 0.0881, 0.6743], ["O", 0.496, 0.1231, 0.5246], ["O", 0.2748, 0.2255, 0.3925], ["O", 0.5765, 0.3243, 0.2788], ["Ta", 0.6234, 0.5069, 0.0753], ["O", 0.5306, 0.3561, 0.0599], ["Ta", 0.771, 0.3664, 0.82], ["O", 0.4298, 0.9351, 0.1833], ["Si", 0.5187, 0.6178, 0.4368], ["O", 0.9729, 0.1172, 0.1781], ["Si", 0.9395, 0.7766, 0.2811], ["Ta", 0.4238, 0.8588, 0.3568], ["Ta", 0.3329, 0.1247, 0.5083], ["O", 0.0101, 0.2804, 0.0285], ["O", 0.6007, 0.3296, 0.8054], ["Ta", 0.9436, 0.6105, 0.5147], ["O", 0.9295, 0.4026, 0.8596], ["O", 0.2301, 0.5946, 0.1258], ["Ta", 0.6101, 0.9987, 0.2037], ["Ta", 0.2466, 0.2929, 0.771], ["Si", 0.27, 0.2873, 0.2693], ["Ta", 0.9638, 0.3163, 0.6148], ["O", 0.5366, 0.6398, 0.5797], ["O", 0.7577, 0.8275, 0.899], ["O", 0.5464, 0.7372, 0.3762], ["O", 0.6453, 0.6652, 0.0129], ["O", 0.494, 0.5376, 0.9411], ["O", 0.6469, 0.8837, 0.1034], ["O", 0.285, 0.0183, 0.6211], ["O", 0.9605, 0.9163, 0.2813], ["O", 0.9664, 0.479, 0.6075], ["O", 0.9635, 0.7864, 0.7933], ["Ta", 0.3409, 0.8615, 0.0629], ["Si", 0.5299, 0.6737, 0.924], ["O", 0.7296, 0.5415, 0.7692], ["O", 0.0543, 0.6868, 0.6097], ["Ta", 0.4678, 0.3766, 0.8781], ["O", 0.802, 0.3458, 0.6655], ["O", 0.1544, 0.2478, 0.202], ["O", 0.5503, 0.8864, 0.6221], ["O", 0.3419, 0.7511, 0.2547], ["O", 0.7241, 0.4393, 0.9751], ["O", 0.5658, 0.954, 0.3499], ["O", 0.3682, 0.2592, 0.9043], ["O", 0.3154, 0.2387, 0.6277], ["O", 0.7786, 0.371, 0.3824], ["O", 0.3786, 0.2431, 0.1929], ["O", 0.3379, 0.9919, 0.3991], ["O", 0.5704, 0.1432, 0.139], ["O", 0.8155, 0.7535, 0.215], ["O", 0.7078, 0.4927, 0.2104], ["O", 0.1319, 0.6628, 0.8929], ["O", 0.4796, 0.5517, 0.1721], ["Si", 0.8288, 0.1118, 0.7478], ["Ta", 0.6865, 0.6526, 0.6735], ["O", 0.9741, 0.293, 0.4555], ["O", 0.3266, 0.9752, 0.9581], ["O", 0.5471, 0.6962, 0.7882], ["O", 0.9287, 0.1622, 0.6671], ["Ta", 0.0883, 0.6614, 0.0605], ["O", 0.2799, 0.4253, 0.2764], ["Ta", 0.4153, 0.7582, 0.6549], ["Si", 0.8429, 0.8518, 0.7939], ["O", 0.3918, 0.8633, 0.7698], ["Si", 0.022, 0.2449, 0.16], ["O", 0.9281, 0.7116, 0.018], ["O", 0.2101, 0.1375, 0.8096], ["O", 0.8761, 0.9355, 0.0759], ["O", 0.3668, 0.4214, 0.7644], ["Si", 0.918, 0.3786, 0.3611], ["O", 0.7654, 0.7932, 0.6893], ["O", 0.0394, 0.707, 0.2126], ["O", 0.8669, 0.9875, 0.7901], ["Ta", 0.7947, 0.795, 0.0555], ["O", 0.1704, 0.8902, 0.7803]]}, "run_times": ["r²SCAN and HSE06 on the channel's crystal in our DFT code (8 atoms): 8 s on 16 vCPUs (Intel Xeon).", "melt, quench and vibrations of the glass with PET-MAD, 6 runs (99 atoms): 1,942 to 2,043 s each on 4 vCPUs (AMD EPYC).", "r²SCAN relaxation of the glass in our DFT code, 6 runs (99 atoms): 217 to 488 s each on 16 vCPUs (AMD EPYC, Intel Xeon).", "levels of the glass in our DFT code, once with HSE06 and twice with dielectric-dependent PBE0, 6 runs (99 atoms): 219 to 528 s each on 16 vCPUs (AMD EPYC, Intel Xeon).", "melt and quench of the insulator on the channel with PET-MAD, 10 runs (279 atoms): 925 to 2,031 s each on 16 vCPUs (AMD EPYC, Intel Xeon).", "r²SCAN relaxation of the stack in our DFT code, 10 runs (375 atoms): 217 to 557 s each on 16 vCPUs (AMD EPYC, Intel Xeon)."]}